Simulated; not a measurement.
{"formula": "Si", "space_group": "P6_3/mmc", "property": "point defect", "of": {"defect": "Si vacancy"}, "method": {"name": "HSE06 supercell at one k-point, with the atoms held where r²SCAN left them after a search in PBEsol, and corrected for its size", "program": "VASP 6.6.1, with our DFT code for the band gap and the permittivities, and pydefect 0.10.1 for the correction", "known_error": "This sort of defect wasn't checked systematically, but donors' levels deeper than 0.1 eV were 0.3 eV from measured ones on average, and anion vacancies' 0.5 eV."}, "notes": ["In silicon so small a cell misses the pairing of the vacancy's bonds, so +1 comes out stable, which it isn't, and in r²SCAN the levels were 0.4 eV off.", "Charges from +2 to −4 were calculated, in a supercell of 48 atoms whose images lie 9.9 Å apart. There, at one mean-value k-point, away from Γ, VASP relaxed 25 defect structures with PBEsol, and then, with r²SCAN, the best at each charge that the defect held. A relaxation stops, often at its first step in the second functional, once it is predicted to gain under 4 meV more in the first or 8 meV in the second, and that gain is counted. One that runs out of steps may have up to 50 meV left. The size correction (after Kumagai and Oba) uses a static permittivity of 11.4 to 12.3 by axis.", "Only the nearest neighbours are listed, so longer bonds may be left out."], "caution": "Some of these results are doubtful; see the notes after them.", "values": {"host_band_gap_eV": 0.97, "stable_charges": [1, 0, -1, -2], "transition_levels": [{"charges": "+1/0", "above_valence_band_eV": 0.0, "below_conduction_band_eV": 0.97}, {"charges": "0/-1", "above_valence_band_eV": 0.45, "below_conduction_band_eV": 0.52}, {"charges": "-1/-2", "above_valence_band_eV": 0.72, "below_conduction_band_eV": 0.25}]}, "structure": {"cell": {"a": 3.833, "c": 6.341}, "sites": [["Si", "4f", "1/3", "2/3", 0.0631]], "relaxed_in": "r²SCAN", "starting_structure": "a calculated one from the Materials Project"}, "ground_state": {"method": "r²SCAN", "program": "our DFT code", "energy_above_hull_meV_per_atom": 13, "magnetic_order": "none"}, "notes_on_the_results": {"notes": ["VASP then ran HSE06 on four of the defect's structures and on the perfect cell, with the atoms held. Those are the states that were stable in r²SCAN or might become so, and the hybrid hasn't tested any other charge. The valence-band top is the perfect cell's highest level, moved by r²SCAN's step from its k-point to the true top, and the gap of 1.0 eV is HSE06's by our DFT code.", "As the Fermi level rises through the gap, the defect's charge goes from +1 to 0, then −1, then −2. (+1/0) lies 0.00 eV above the valence-band top and 0.97 eV below the conduction-band bottom. (0/−1) lies 0.45 eV above the valence-band top and 0.52 eV below the conduction-band bottom. (−1/−2) lies 0.72 eV above the valence-band top and 0.25 eV below the conduction-band bottom.", "Counting from the valence-band top, the study from r²SCAN's energies, in the same gap, has (0/−1) at 0.47 eV; (−1/−2) at 0.78 eV.", "At a charge of 0, its 4 nearest Si (at first 2.36 Å away) move about 0.25 Å inwards. At a charge of −1, with one unpaired electron and 51% of the atoms' spin on two Si, its 4 nearest Si (at first 2.36 Å away) move by 0.2 to 0.6 Å inwards. At a charge of +1, with one unpaired electron and 65% of the atoms' spin on two Si, its 4 nearest Si (at first 2.36 Å away) move about 0.1 Å inwards. At a charge of −2, one Si atom nearby moves 1.1 Å, to lie between two empty sites, and then has 6 Si at 2.62 to 2.81 Å.", "That near the conduction-band bottom, and at so high a charge, (−1/−2) may not lie in the gap at all, given the error of the correction for the cell's size.", "The level (+1/0) lies so near the valence-band top that the charge +1 may not be stable.", "The remaining notes are on the crystal's structure and ground state.", "Another structure of this formula, a measured one (COD 4104917) in space group Fd-3m, lies 13 meV per atom below the crystal.", "At its size, the gap in r²SCAN is typically 20 to 40% too narrow, by our tests, and can be under half the real one."]}, "run_times": {"this_property": ["Our DFT code, r²SCAN single point (4 atoms, 144 k-points): 10 s on 4 vCPUs (Intel Xeon).", "Our DFT code, HSE06 single point with band energies (4 atoms, 245 k-points, bands at 2 k-points): 12 s on 16 vCPUs (AMD EPYC).", "Our DFT code, r²SCAN single point with band energies (4 atoms, 320 k-points, bands at 4 k-points): 13 s on 4 vCPUs (Intel Xeon).", "Our DFT code, r²SCAN DFPT Γ-point phonons, permittivity and Born charges with their ground state (4 atoms, 320 k-points, 1,568-point k-mesh for the density and further k-points of its own for the field's response): 2.9 min on 4 vCPUs (Intel Xeon).", "pydefect, finite-size charge corrections, 29 runs: 1 to 3 s each on 4 vCPUs, summing to 58 s.", "Its runs, timed or not, include those on the perfect crystal, and the semilocal search for the defect's structures."]}}